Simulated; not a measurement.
{"formula": "BaNb10SiO19", "space_group": "P6_3", "property": "surface energy and band edges", "of": {"face": "(1 0 -1 0)", "termination": "half a plane of O, with Nb (out of BaNb) at 0.45 Å, O at 0.96 Å, half a plane of O at 1.14 Å, NbO at 1.25 Å, Nb at 1.41 Å, O at 1.52 Å, half a plane of O at 2.08 Å, NbO at 2.52 Å, Ba (out of BaNb) at 2.70 Å, NbO at 2.87 Å, half a plane of O at 3.21 Å, NbO at 3.41 Å, O at 3.54 Å, Nb at 3.73 Å, 2 O at 3.91 Å, NbO at 4.03 Å, Nb at 4.17 Å, 2 O at 4.28 Å, O at 4.41 Å, NbO at 4.62 Å, Si2O2 at 4.94 Å, NbO at 5.27 Å, O at 5.47 Å, 2 O at 5.60 Å, Nb at 5.71 Å, NbO at 5.85 Å, 2 O at 5.98 Å, Nb at 6.16 Å, O at 6.34 Å, NbO at 6.47 Å, 2 O at 6.71 Å, NbO at 7.01 Å, BaNb at 7.19 Å, NbO at 7.36 Å, O at 7.69 Å, 2 O at 7.84 Å, NbO at 7.98 Å, Nb at 8.14 Å, O at 8.25 Å, O at 8.36 Å, Nb at 8.47 Å, NbO at 8.63 Å, 2 O at 8.78 Å, O at 8.93 Å, NbO at 9.26 Å, BaNb at 9.43 Å, NbO at 9.60 Å, 2 O at 9.91 Å and NbO at 10.14 Å beneath it as cut"}, "method": {"name": "r²SCAN on a slab", "program": "dft"}, "notes": ["The cut isn't flat, but goes round some atoms.", "The cut breaks 14.2 Nb–O (1.96 to 2.24 Å) and 8.9 Ba–O (2.82 to 2.98 Å) bonds per nm², for the two new faces together.", "The slab is bare and stoichiometric. A learned potential (PET-OMat) chose its cut and starting positions, from which r²SCAN relaxed it.", "The remaining notes are on the crystal's structure and ground state.", "r²SCAN can choose the wrong magnetic order, or give one to a crystal that really has none."], "caution": "Some of these results are doubtful; see the notes after them.", "values": {"surface_energy_J_per_m2": null, "ionisation_energy_eV": null, "electron_affinity_eV": null}, "structure": {"cell": {"a": 7.772, "c": 14.521}, "sites": [["Ba", "2b", "1/3", "2/3", -0.0004], ["Nb", "2b", "1/3", "2/3", 0.2595], ["Nb", "6c", 0.0464, 0.8195, 0.4182], ["Nb", "6c", 0.1145, 0.639, 0.7528], ["Nb", "6c", 0.1368, 0.4503, 0.5917], ["Si", "2a", 0, 0, 0.2012], ["O", "2a", 0, 0, 0.3148], ["O", "6c", 0.0503, 0.7923, 0.9927], ["O", "6c", 0.079, 0.8508, 0.6716], ["O", "6c", 0.0953, 0.6427, 0.5101], ["O", "6c", 0.1001, 0.592, 0.1721], ["O", "6c", 0.1338, 0.4355, 0.839], ["O", "6c", 0.1587, 0.4245, 0.3292]], "relaxed_in": "r²SCAN", "starting_structure": "a calculated one from the Materials Project", "slab": {"atoms": 124, "thickness_A": 13.5, "surface_cell": {"a": 7.77, "b": 14.52, "gamma": 90.0}}}, "ground_state": {"method": "r²SCAN", "program": "dft", "energy_above_hull_meV_per_atom": 0, "magnetic_order": "antiferromagnetic"}, "notes_on_the_results": {"notes": ["More than 3.5 Å below the face, neighbouring atoms move 0.7 Å against each other as the slab relaxes, so it may no longer be a piece of this crystal. So its figures are unreliable, and none is given as a value.", "The remaining notes are on the crystal's structure and ground state.", "Where a spin is spread over several atoms, as here, the gap in r²SCAN was typically about half of HSE06's in our tests."], "on_the_method": {"known_error": "None applies, since it gives no value."}}, "run_times": {"this_property": ["The learned potential PET-OMat, first guess at the structure, which DFT may not use (124 atoms): 23 s on 4 vCPUs (AMD EPYC).", "The learned potential PET-OMat, screening and relaxations of candidate slabs, 4 runs: from 8 s (at most 96 atoms) to 4.8 min (at most 200 atoms, 1 face) on 16 vCPUs, summing to 9.2 min.", "r²SCAN single point, 7 runs (spin-polarised): from 8.9 min (124 atoms, 175 k-points) to 1.8 h (248 atoms, 35 k-points, cell with vacuum) on 32 vCPUs, summing to 5.6 h.", "r²SCAN single point, 10 runs (spin-polarised): from 2.6 min (124 atoms, 6 k-points, cell with vacuum) to 13 min (248 atoms, 8 k-points, cell with vacuum) on 16 vCPUs, summing to 57 min.", "r²SCAN relaxation in a fixed cell, 5 runs (124 atoms, spin-polarised, cell with vacuum): from 7.8 min (6 k-points, 11 steps) to 17 min (6 k-points, 22 steps) on 16 vCPUs (AMD EPYC), summing to 57 min.", "r²SCAN relaxation in a fixed cell, 4 runs (248 atoms, spin-polarised, cell with vacuum): from 16 min (6 k-points, 16 steps) to 84 min (15 k-points, 12 steps) on 32 vCPUs, summing to 3.1 h.", "r²SCAN single point with band energies, 2 runs (248 atoms, 35 k-points, bands at 17 k-points, spin-polarised, cell with vacuum): 69 to 79 min each on 32 vCPUs (Intel Xeon).", "r²SCAN single point with band energies, 3 runs (spin-polarised): from 29 s (124 atoms, 4 k-points, bands at 1 k-point) to 22 min (248 atoms, 8 k-points, bands at 14 k-points, cell with vacuum) on 16 vCPUs (AMD EPYC), summing to 24 min.", "HSE06 single point with band energies (124 atoms, 4 k-points, bands at 3 k-points, spin-polarised): 12 min on 32 vCPUs (AMD EPYC).", "HSE06 single point, 3 runs (124 atoms, 6 k-points, spin-polarised, cell with vacuum): 19 to 50 min each on 32 vCPUs (Intel Xeon), summing to 95 min.", "Together these used 455 vCPU-hours.", "These runs were for 4 cuts of its faces together."]}}